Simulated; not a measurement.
{"material": "amorphous Ti₅₈Hf₄₂ oxide", "family": "amorphous high-κ oxides", "design": {"base": "Hf", "second": "Ti", "second_percent": 58, "third": null, "third_percent": 0, "fourth": null, "fourth_percent": 0, "nitrogen": 0}, "nominal_atomic_percent": {"Hf": 14.0, "O": 66.67, "Ti": 19.33}, "method": "One cell of this glass, which learned potentials quenched from the melt and DFT then relaxed. One cell's values scatter about the glass's. Springs kept the hot anions from pairing. So fast a quench leaves more disorder than a real glass has, and the composition may really crystallise or unmix. VASP then calculated the cells in r²SCAN+rVV10 at one k-point, without spin. A cell counts as relaxed if no force is over 0.15 eV/Å. A learned potential proposes how the ions follow a strain or a field, and directions in which it slides are pinned. That can leave one cell's modulus a fifth too high. The moduli are Voigt's averages, an upper bound. Neighbours are counted within 1.32 times the cation's usual distance to its three nearest anions, and their means are over the cations. The mean bond length averages each kind of bond's median. The formation energy is from the elements' crystals and molecules, whose runs had their own cutoff and k-meshes, with no correction. The electrons' responses are plain r²SCAN's. The spectrum is of independent electrons on a finer mesh, with the empty bands raised by HSE06's shift. Tauc's line is fitted where α is 30,000 to 200,000 per cm, and no gap is given where it ends well below the cells' lowest transitions. The index is at 633 nm, from ε∞ in a finite field, with that spectrum's dispersion.", "check_against_measurements": {"summary": "Against measurements on dense films and bulk glasses of oxides and oxynitrides, this method's mean error, and its root-mean-square error in a change, were: density 1% low and 5% (45 cases); Young's modulus 18% low and 21% (29 cases); index 1% high and 3% (34 cases); dielectric constant κ 3% low and 37% (76 cases); Tauc gap 13% low and 23% (31 cases, and 1 with no value). Over amorphous materials of all sorts, they were 1% high and 2% for 50 bond lengths, and 1% high and 13% for 53 coordination numbers. No formation energy or thermal conductivity was compared.", "properties": {"density": {"bar": "met", "least_change_taken_as_resolved": "12%"}, "Young's modulus": {"bar": "missed, with an error in a change of 21% (23% among films), against a bar of 11% and 64% for predicting no change", "least_change_taken_as_resolved": "26%"}, "refractive index": {"bar": "missed, with an error in a change of 4.1% among films, against a bar of 3.5% and 19% for predicting no change", "least_change_taken_as_resolved": "7%"}, "dielectric constant κ": {"bar": "missed, with an error in a change of 37% (45% among films), against a bar of 15% and 90% for predicting no change", "least_change_taken_as_resolved": "57%"}, "Tauc gap": {"bar": "missed, with an error in a change of 23%, against a bar of 9% and 39% for predicting no change", "least_change_taken_as_resolved": "26%"}, "mean bond length": {"bar": "missed, with an error in a change of 2.7% among films, against a bar of 2% and 22% for predicting no change", "least_change_taken_as_resolved": "4%"}, "mean coordination number": {"bar": "missed, with an error in a change of 13% (15% among films), against a bar of 10% and 69% for predicting no change", "least_change_taken_as_resolved": "17%"}}}, "atoms_in_the_cell": {"Hf": 14, "O": 68, "Ti": 20}, "density_g_per_cm3": 6.569, "youngs_modulus_gpa": 153.914, "mean_coordination": 6.324, "mean_bond_length_angstrom": 2.035, "formation_energy_ev_per_atom": -3.491, "static_dielectric_constant": 27.132, "refractive_index": 2.324, "tauc_gap_ev": 4.007, "bulk_modulus_gpa": 138.08, "shear_modulus_gpa": 58.557, "electronic_dielectric_constant": 5.137, "hse06_gap_between_levels_at_gamma_ev": 4.195, "failures": [], "structure_from_the_learned_potential": {"cubic_cell_side_angstrom": 10.473, "positions_angstrom": {"Hf": [[8.617, 2.194, 5.004], [8.312, 3.949, 2.17], [9.376, 9.468, 9.499], [1.722, 4.684, 7.72], [5.741, 5.066, 4.062], [7.935, 8.254, 4.301], [3.641, 2.646, 9.507], [9.554, 6.231, 9.582], [1.858, 7.882, 10.236], [7.041, 4.06, 9.464], [10.013, 5.209, 5.124], [7.374, 6.979, 7.078], [0.517, 2.285, 2.748], [6.921, 1.294, 7.751]], "O": [[10.042, 3.142, 1.115], [0.948, 9.229, 8.678], [1.751, 7.832, 1.868], [3.504, 8.456, 8.797], [7.166, 8.744, 6.109], [0.82, 0.259, 2.647], [3.968, 8.451, 3.024], [3.803, 0.25, 2.289], [4.414, 2.34, 1.037], [9.228, 7.762, 8.109], [10.251, 8.01, 0.177], [8.18, 5.228, 0.361], [8.198, 2.49, 8.988], [1.111, 6.613, 8.791], [9.371, 3.65, 6.299], [1.026, 5.916, 3.741], [4.411, 8.894, 5.768], [4.692, 1.203, 4.517], [8.825, 1.86, 2.883], [6.492, 0.724, 2.276], [7.146, 2.9, 0.825], [1.89, 9.104, 4.199], [4.484, 3.91, 5.317], [1.744, 4.088, 5.522], [6.413, 3.324, 7.395], [2.468, 4.313, 9.648], [8.922, 6.046, 2.612], [3.628, 6.127, 4.322], [3.126, 0.75, 8.769], [2.399, 2.283, 3.888], [1.772, 3.911, 2.18], [5.169, 4.778, 9.253], [6.141, 9.444, 3.942], [10.427, 4.287, 9.024], [2.06, 9.825, 0.467], [7.341, 3.742, 4.099], [7.623, 8.735, 2.239], [7.884, 7.761, 10.327], [5.894, 7.472, 8.533], [8.954, 0.025, 0.724], [8.909, 1.259, 6.929], [3.377, 6.593, 0.032], [8.009, 5.478, 8.349], [3.496, 5.789, 7.509], [0.579, 6.079, 6.572], [6.447, 5.097, 2.055], [2.475, 0.455, 6.31], [0.453, 5.767, 0.769], [3.499, 3.222, 7.567], [5.531, 10.072, 0.326], [9.97, 8.267, 3.493], [8.59, 6.59, 5.437], [0.236, 1.434, 4.919], [7.453, 9.994, 8.888], [1.114, 2.59, 7.48], [6.031, 5.789, 6.13], [1.849, 2.097, 0.108], [5.224, 0.091, 7.316], [8.748, 10.286, 4.2], [10.273, 0.915, 9.126], [5.646, 1.974, 9.321], [4.254, 3.929, 3.001], [6.55, 6.918, 3.582], [2.306, 8.148, 6.499], [5.673, 7.724, 1.012], [9.916, 3.723, 3.747], [6.899, 1.275, 5.677], [10.321, 9.076, 6.044]], "Ti": [[4.941, 4.341, 6.957], [0.136, 9.853, 4.487], [2.663, 4.554, 3.909], [8.236, 0.105, 2.31], [7.205, 6.731, 1.674], [5.439, 9.28, 2.187], [3.258, 7.927, 4.746], [5.666, 10.377, 5.4], [0.667, 7.885, 7.246], [1.054, 4.074, 0.425], [3.52, 9.656, 7.396], [2.34, 9.593, 2.38], [4.283, 6.492, 9.019], [9.76, 2.461, 8.019], [1.825, 2.006, 5.847], [0.215, 6.895, 2.422], [5.935, 1.514, 0.648], [6.403, 8.682, 9.859], [1.56, 0.555, 9.652], [4.045, 1.996, 3.088]]}}, "structure_relaxed_by_dft": {"cubic_cell_side_angstrom": 10.473, "positions_angstrom": {"Hf": [[8.622, 2.213, 5.014], [8.322, 3.95, 2.169], [9.372, 9.455, 9.5], [1.712, 4.694, 7.716], [5.744, 5.069, 4.062], [7.936, 8.266, 4.307], [3.648, 2.649, 9.5], [9.549, 6.219, 9.587], [1.862, 7.868, 10.236], [7.037, 4.048, 9.467], [10.009, 5.214, 5.11], [7.381, 6.972, 7.075], [0.515, 2.283, 2.754], [6.925, 1.284, 7.748]], "O": [[10.043, 3.15, 1.123], [0.946, 9.208, 8.683], [1.748, 7.832, 1.87], [3.505, 8.452, 8.808], [7.169, 8.74, 6.119], [0.823, 0.261, 2.651], [3.971, 8.46, 3.024], [3.794, 0.264, 2.292], [4.404, 2.347, 1.028], [9.23, 7.756, 8.103], [10.256, 7.997, 0.169], [8.184, 5.218, 0.366], [8.196, 2.479, 8.998], [1.108, 6.604, 8.785], [9.369, 3.667, 6.3], [1.03, 5.921, 3.74], [4.413, 8.897, 5.77], [4.676, 1.214, 4.522], [8.825, 1.865, 2.89], [6.489, 0.733, 2.281], [7.138, 2.904, 0.834], [1.894, 9.108, 4.199], [4.453, 3.915, 5.309], [1.736, 4.102, 5.521], [6.412, 3.312, 7.397], [2.455, 4.304, 9.64], [8.938, 6.034, 2.612], [3.645, 6.133, 4.314], [3.126, 0.748, 8.764], [2.394, 2.301, 3.891], [1.78, 3.906, 2.177], [5.155, 4.751, 9.252], [6.144, 9.449, 3.953], [10.418, 4.289, 9.013], [2.078, 9.819, 0.463], [7.346, 3.758, 4.102], [7.605, 8.751, 2.241], [7.892, 7.768, 10.325], [5.904, 7.46, 8.536], [8.964, 0.014, 0.722], [8.904, 1.28, 6.928], [3.377, 6.577, 0.032], [7.996, 5.477, 8.359], [3.493, 5.785, 7.507], [0.572, 6.087, 6.564], [6.448, 5.094, 2.056], [2.475, 0.458, 6.308], [0.465, 5.765, 0.767], [3.487, 3.221, 7.56], [5.543, 10.068, 0.341], [9.969, 8.267, 3.493], [8.588, 6.595, 5.432], [0.237, 1.436, 4.915], [7.453, 9.994, 8.89], [1.106, 2.594, 7.468], [6.028, 5.776, 6.128], [1.847, 2.094, 0.098], [5.224, 0.095, 7.312], [8.754, 10.282, 4.193], [10.276, 0.897, 9.103], [5.653, 1.972, 9.325], [4.265, 3.938, 2.993], [6.564, 6.914, 3.578], [2.31, 8.162, 6.504], [5.678, 7.717, 1.017], [9.918, 3.717, 3.75], [6.903, 1.267, 5.666], [10.33, 9.086, 6.048]], "Ti": [[4.941, 4.328, 6.946], [0.143, 9.865, 4.488], [2.674, 4.563, 3.915], [8.241, 0.12, 2.31], [7.193, 6.728, 1.678], [5.452, 9.281, 2.201], [3.252, 7.931, 4.759], [5.66, 10.393, 5.404], [0.651, 7.88, 7.247], [1.066, 4.07, 0.432], [3.505, 9.651, 7.394], [2.344, 9.594, 2.377], [4.283, 6.482, 9.016], [9.765, 2.466, 8.04], [1.829, 2.016, 5.845], [0.214, 6.897, 2.419], [5.932, 1.515, 0.653], [6.403, 8.679, 9.857], [1.564, 0.548, 9.654], [4.04, 2.003, 3.083]]}}, "run_times": ["melt and quench on the learned potential PET-MAD-S 1.6 (with VASP's single points, to correct its pressure), 6 runs (99 to 102 atoms): 6,326 to 8,088 s each on 4 vCPUs (AMD EPYC).", "r²SCAN+rVV10 relaxation in VASP, 6 runs (99 to 102 atoms): 527 to 1,460 s each on 16 vCPUs (AMD EPYC, Intel Xeon).", "r²SCAN response to a field in VASP, 4 runs (99 to 102 atoms): 1,415 to 2,150 s each on 16 vCPUs (AMD EPYC).", "r²SCAN+rVV10 force constants in VASP, 4 runs (99 to 102 atoms): 629 to 1,115 s each on 16 vCPUs (AMD EPYC, Intel Xeon).", "r²SCAN+rVV10 elastic constants in VASP, 6 runs (99 to 102 atoms): 1,219 to 3,028 s each on 16 vCPUs (AMD EPYC, Intel Xeon).", "HSE06 levels in VASP, 4 runs (99 to 102 atoms): 237 to 341 s each on 16 vCPUs (AMD EPYC).", "r²SCAN optical spectrum in VASP, 4 runs (99 to 102 atoms): 569 to 958 s each on 16 vCPUs (AMD EPYC, Intel Xeon)."]}